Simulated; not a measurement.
{"formula": "MgZn3Se4", "space_group": "P-43m", "property": "a dopant's or impurity's charge states, levels and formation energy", "of": {"defect": "F on Se's site"}, "series": ["Guests on Se's site in MgZn3Se4 (P-43m)", "F on Se's site in different crystals"], "results": {"r²SCAN": {"method": {"name": "r²SCAN supercell at one k-point, searched from several starting structures in PBEsol, corrected for its size, and set against HSE06's band edges, with the energies of the states that are stable or nearly so from a larger supercell of 96 atoms", "program": "VASP 6.6.1 for the supercells and the alignment of the band edges, and our DFT code for the host's permittivities, gap in HSE06 and competing phases, with our own scripts for the search, the relaxations and the size correction", "known_error": "As it's run here, 16 levels of single donors were 0.12 eV from measured ones on average, or 39% of their mean depth. It gave no value for 4 more, which may be the harder ones. The tests of the method as it's run here weren't blind: the calculation, and our rules for which values count, were refined after results on those cases had been seen, though nothing was fitted to them. With earlier builds and no larger supercell, a blind test missed our pass mark on 20 donors, whose depths were 0.15 eV from measured ones on average (75% of the mean depth). Formation energies were checked only for 8 interstitial 3d metals in Si, and were 0.43 eV (16%) from measured ones on average, and mostly too low.", "formation_energies": "They are VASP's, all raised by 0.02 eV, which is our DFT code's difference from it on single points at a charge of +1, each with its own elements. That is because VASP's PAW files here are lighter."}, "values": {"host_band_gap_in_HSE06_eV": 2.64, "stable_charges": [1, -1], "transition_levels": [{"charges": "+1/-1", "above_valence_band_eV": 2.21, "below_conduction_band_eV": 0.43}], "formation_energy_with_fermi_level_at_valence_band_top_eV": {"+1": 0.28, "-1": 4.71}, "formation_energy_with_fermi_level_in_mid_gap_eV": 1.6, "growth_for_these_energies": {"favours_the_defect": "most", "chemical_potentials_from_elements_at_0_K_eV": {"F": -5.14, "Se": -1.7}, "in_equilibrium_with": ["the phases into which the crystal would decompose, in its place", "elemental Zn", "solid ZnSe from the Materials Project", "solid MgSe from the Materials Project", "solid MgF₂ from the Materials Project"]}}, "bader_charges": {"method": "Bader's partition of r²SCAN's density in our DFT code, on VASP's structures and spins, in units of e. They are usually much smaller than formal charges.", "by_the_cell's_charge": {"+1": {"guest": -0.87, "atom_that_it_replaces": -1.04, "nearest_neighbours": [{"element": "Mg", "count": 1, "mean_charge": 1.69, "in_the_perfect_crystal": 1.64}, {"element": "Zn", "count": 1, "mean_charge": 0.99, "in_the_perfect_crystal": 0.84}]}, "−1": {"guest": -0.9, "atom_that_it_replaces": -1.04, "nearest_neighbours": [{"element": "Mg", "count": 1, "mean_charge": 1.69, "in_the_perfect_crystal": 1.64}, {"element": "Zn", "count": 1, "mean_charge": 0.97, "in_the_perfect_crystal": 0.84}]}}}, "second_code": {"method": "Our DFT code repeated the stable states in r²SCAN as single points on VASP's structures and spins, with its own PAW files and its own energies of the elements. It then searched each for a lower electronic state, with the spin free and the atoms held. The structures, the band edges, any change in a larger supercell and any hydrogen-like estimate are taken from the first calculation, so those aren't checked.", "levels_above_valence_band": {"(+1/−1)": {"VASP_eV": 2.21, "dft_eV": 2.21, "difference_as_percent_of_the_gap": 0.1}}, "formation_energy_from_the_elements_in_mid_gap": {"VASP_eV": -1.85, "dft_eV": -1.83, "difference_as_percent": 1.0}, "search_by_charge": {"+1": "It found no state more than 0.05 eV lower.", "−1": "It found no state more than 0.05 eV lower."}}, "g0w0": {"method": "Our DFT code ran G₀W₀ from r²SCAN, without spin–orbit coupling, on the host's own cell, with a k-mesh of 3×3×3, and on the defect's closed shells, with the supercell's 48 sites and one k-point. A closed shell's quasiparticle gives the level with the atoms held, and our own code corrects that for the cell's size, taking its charge as a point. VASP's energy of the relaxation that follows is added where an electron leaves, and subtracted where one arrives. A level that takes several electrons at once is the mean of its steps. These levels weren't converged in the cell's size or checked against measurements, and a d or f level can depend strongly on the functional from which G₀W₀ starts.", "host's_gap_eV": 3.07, "levels": {"(+1/−1)": {"r²SCAN's_level_as_percent_of_HSE06's_gap": 84, "G₀W₀'s_level_above_its_valence_band_eV": 2.54, "as_percent_of_its_gap": 83, "steps": [{"from_charge": 1, "to_charge": 0, "G₀W₀'s_level_with_the_atoms_held_eV": 3.92, "r²SCAN's_relaxation_energy_eV": 0.81, "change_in_a_larger_supercell_eV": -0.03}, {"from_charge": -1, "to_charge": 0, "G₀W₀'s_level_with_the_atoms_held_eV": 1.2, "change_in_a_larger_supercell_eV": 0.01}]}}}}, "HSE06": {"method": {"name": "HSE06 supercell at one k-point, with the atoms relaxed from where r²SCAN left them after a search in PBEsol, and corrected for its size, with r²SCAN's changes of energy in a larger supercell of 96 atoms", "program": "Our DFT code, after the semilocal runs in VASP 6.6.1, with our own scripts for the search, the relaxations and the size correction", "known_error": "As it's run here, 19 levels of single donors were 0.10 eV from measured ones on average, or 32% of their mean depth. It gave no value for 1 more, which may be the harder ones. The tests of the method as it's run here weren't blind: the calculation, and our rules for which values count, were refined after results on those cases had been seen, though nothing was fitted to them. With an earlier build of VASP, no larger supercell and the atoms held, a blind test missed our pass mark on 20 donors, whose depths were 0.13 eV from measured ones on average (59% of the mean depth)."}, "values": {"host_band_gap_eV": 2.64, "stable_charges": [1, -1], "transition_levels": [{"charges": "+1/-1", "above_valence_band_eV": 2.31, "below_conduction_band_eV": 0.33}]}}, "DD-RSH-CAM": {"method": {"name": "DD-RSH-CAM supercell at one k-point, with the atoms relaxed from where r²SCAN left them after a search in PBEsol, and corrected for its size, with r²SCAN's changes of energy in a larger supercell of 96 atoms", "program": "Our DFT code, after the semilocal runs in VASP 6.6.1, with our own scripts for the search, the relaxations and the size correction", "known_error": "As it's run here, 20 levels of single donors were 0.15 eV from measured ones on average, or 50% of their mean depth, and mostly too deep. The tests of the method as it's run here weren't blind: the calculation, and our rules for which values count, were refined after results on those cases had been seen, though nothing was fitted to them. With an earlier build of VASP, no larger supercell and the atoms held, a blind test missed our pass mark on 17 donors, whose depths were 0.19 eV from measured ones on average (79% of the mean depth)."}, "values": {"host_band_gap_eV": 3.37, "stable_charges": [1, -1], "transition_levels": [{"charges": "+1/-1", "above_valence_band_eV": 2.68, "below_conduction_band_eV": 0.69}]}}}, "formation_energy_from_the_elements_in_mid_gap": {"about": "The guest comes from its element at 0 K, and any atom that it replaces returns to its own, so no compound limits their chemical potentials. The Fermi level is in the middle of HSE06's gap, and each method has its own lowest charge there. The elements have r²SCAN's structures and magnetic orders in each method, but for weak moments and moves worth under 0.05 eV, and any change that r²SCAN found in a larger supercell is added in each. Unless it's noted otherwise, the r²SCAN and rev-vdW-DF2 values are VASP's, shifted by our DFT code's difference from it on single points in r²SCAN. The HSE06 value comes from the same code and supercells as its levels, with no dispersion forces. The rev-vdW-DF2 value comes from single points in VASP on r²SCAN's structures and spins, at each charge within 0.5 eV of the lowest in r²SCAN. HSE06's and rev-vdW-DF2's formation energies haven't been checked against measurements.", "r²SCAN": {"program": "VASP, shifted towards our DFT code", "charge": 1, "energy_eV": -1.83}, "HSE06": {"program": "our DFT code", "charge": 1, "energy_eV": -1.85, "by_charge_with_fermi_level_at_valence_band_top_eV": {"+1": -3.17, "−1": 1.44}}, "rev-vdW-DF2": {"program": "VASP, shifted towards our DFT code", "charge": 1, "energy_eV": -1.9}, "agreement": {"on_the_sign": "they agree", "spread_eV": 0.07, "spread_as_percent_of_the_mean_size": 4}}, "explaining_quantities": {"about": "These are for the first supercell, and the charges that came out stable, except those whose energy is only an estimate. Each functional relaxes from the last one's structure, and stops once it's predicted to gain under 8 meV more (16 in r²SCAN, after its first step), so distances may be a few hundredths of an Å off its own minimum, or still the last one's. One k-point can split bonds that should be equal, by as much as 6% for a soft centre in a narrow gap, and so a splitting of that size doesn't show a real distortion. A guest's move off its site may be false too. Orbitals are Kohn–Sham ones at the supercell's one k-point, which misses the band edges, and count from that functional's own valence-band top with no correction for the cell's charge, so they aren't transition levels. The nearest atoms needn't all be bonded.", "host_band_edges_on_r²SCAN's_structure_with_the_mean_potentials_aligned": {"r²SCAN": {"valence_band_top_eV": 0.0, "conduction_band_bottom_eV": 2.13}, "HSE06": {"valence_band_top_eV": -0.35, "conduction_band_bottom_eV": 2.29}}, "host_static_permittivity_in_r²SCAN_principal_values": [8.8, 8.8, 8.8], "r²SCAN": {"moments_and_shares": "within VASP's atomic spheres", "nearest_atoms_of_the_replaced_atom_Å": {"Zn": [2.46, 2.46, 2.47], "Mg": [2.54]}, "by_charge": {"+1": {"nearest_atoms_Å": {"Mg": [1.88], "Zn": [2.06, 3.48, 3.48]}, "guest_off_its_site_Å": 0.73, "largest_move_of_a_host_atom_Å": 0.55, "the_cell's_moment_μB": 0, "highest_filled_orbital": {"eV": -0.44, "percent_on_the_guest": 0}, "lowest_empty_orbital": {"eV": 3.2, "percent_on_the_guest": 3}}, "-1": {"no_atom_moved_in_this_functional": true, "nearest_atoms_Å": {"Mg": [1.86], "Zn": [2.0, 3.0, 3.08]}, "guest_off_its_site_Å": 1.26, "largest_move_of_a_host_atom_Å": 0.84, "the_cell's_moment_μB": 0, "highest_filled_orbital": {"eV": 0.72, "percent_on_the_guest": 4}, "lowest_empty_orbital": {"eV": 3.26, "percent_on_the_guest": 1}}}}, "HSE06": {"moments_and_shares": "Hirshfeld's and Voronoi's, in our DFT code", "nearest_atoms_of_the_replaced_atom_Å": {"Zn": [2.47, 2.47, 2.47], "Mg": [2.54]}, "by_charge": {"+1": {"nearest_atoms_Å": {"Mg": [1.88], "Zn": [2.06, 3.48, 3.48]}, "guest_off_its_site_Å": 0.72, "largest_move_of_a_host_atom_Å": 0.55, "the_cell's_moment_μB": 0, "highest_filled_orbital": {"eV": -0.47, "percent_on_the_guest": 0}, "lowest_empty_orbital": {"eV": 3.8, "percent_on_the_guest": 10}}, "-1": {"nearest_atoms_Å": {"Mg": [1.86], "Zn": [1.99, 3.01, 3.08]}, "guest_off_its_site_Å": 1.26, "largest_move_of_a_host_atom_Å": 0.84, "the_cell's_moment_μB": 0, "highest_filled_orbital": {"eV": 0.85, "percent_on_the_guest": 5}, "lowest_empty_orbital": {"eV": 3.84, "percent_on_the_guest": 2}}}}, "DD-RSH-CAM": {"moments_and_shares": "Hirshfeld's and Voronoi's, in our DFT code", "nearest_atoms_of_the_replaced_atom_Å": {"Zn": [2.47, 2.47, 2.47], "Mg": [2.53]}, "by_charge": {"+1": {"nearest_atoms_Å": {"Mg": [1.86], "Zn": [2.05, 3.45, 3.45]}, "guest_off_its_site_Å": 0.72, "largest_move_of_a_host_atom_Å": 0.52, "the_cell's_moment_μB": 0, "highest_filled_orbital": {"eV": -0.46, "percent_on_the_guest": 0}, "lowest_empty_orbital": {"eV": 4.37, "percent_on_the_guest": 12}}, "-1": {"nearest_atoms_Å": {"Mg": [1.83], "Zn": [1.95, 3.0, 3.07]}, "guest_off_its_site_Å": 1.29, "the_cell's_moment_μB": 0, "highest_filled_orbital": {"eV": 1.13, "percent_on_the_guest": 5}, "lowest_empty_orbital": {"eV": 4.52, "percent_on_the_guest": 2}}}}}, "structure": {"host": {"relaxed_in": "r²SCAN", "relaxed_by": "our DFT code", "cell": {"a": 5.738}, "sites": [["Mg", "1a", 0, 0, 0], ["Zn", "3c", 0, 0.5, 0.5], ["Se", "4e", 0.2562, 0.2562, 0.2562]], "starting_structure": "an ordered model of a disordered alloy, made by putting other elements into a structure from the Materials Project or the Crystallography Open Database and relaxing it with the learned potential PET-OMat"}, "defect_in_r²SCAN": {"supercell_vectors_Å": [[-5.738, -5.738, 5.738], [-5.738, 5.738, 5.738], [-5.738, 0.0, -11.475]], "the_16_nearest_atoms_from_the_guest_by_charge_Å": {"+1": [["Mg", -0.69, -1.23, -1.25], ["Zn", -0.85, 1.33, 1.32], ["Zn", 2.44, -1.83, 1.67], ["Zn", 2.42, 1.69, -1.84], ["Se", -2.25, -0.04, 2.77], ["Se", -2.25, 2.78, -0.04], ["Se", -2.19, -2.91, -0.02], ["Se", -2.2, -0.02, -2.92], ["Se", 0.71, 2.68, 2.67], ["Se", 0.67, -2.83, -2.84], ["Se", 0.66, 2.79, -2.99], ["Se", 0.7, -2.99, 2.8], ["Zn", -3.65, -1.48, 1.34], ["Zn", -3.64, 1.38, -1.52], ["Se", 3.53, -0.02, 2.76], ["Se", 3.53, 2.76, -0.03]], "-1": [["Mg", -0.22, -1.35, -1.27], ["Zn", -0.52, 1.32, 1.41], ["Zn", 2.76, 0.62, -0.99], ["Zn", 2.77, -1.12, 0.75], ["Se", -1.82, 2.76, -0.05], ["Se", -1.81, -0.17, 2.83], ["Se", -1.71, -0.13, -2.97], ["Se", -1.7, -3.05, -0.02], ["Zn", -3.13, 1.25, -1.51], ["Se", 1.25, 2.55, 2.61], ["Zn", -3.18, -1.74, 1.47], ["Se", 1.29, 2.48, -2.79], ["Se", 1.36, -2.89, 2.54], ["Se", 1.16, -2.94, -2.85], ["Mg", -0.21, 4.09, -1.53], ["Mg", -0.18, -1.66, 4.14]]}}}, "notes": {"on all the methods": ["Charges from +1 to −3 were calculated, in a supercell of 48 atoms whose images lie 9.9 Å apart. There, at one mean-value k-point, away from Γ, VASP relaxed 53 defect structures with PBEsol, and then, with r²SCAN, the best at each charge that the defect held. A relaxation stops, often at its first step in the second functional, once it is predicted to gain under 4 meV more in the first or 8 meV in the second (16 after its first step), and that gain is counted. One that runs out of steps may have up to 50 meV left. The size correction (after Kumagai and Oba) uses a static permittivity of 8.8. Of the structures in PBEsol, 28 began from random distortions, at charges of +1, 0 and −1. Where PBEsol left other forms near the best there, the lowest few were relaxed in r²SCAN too. Last, three in PBEsol began from the best structure of a nearby charge. That stage found no clearly lower state that is counted. Its best at −2 and −3 was so far from stable in PBEsol that it was taken no further.", "Only the nearest neighbours are listed, so longer bonds may be left out.", "Every value leaves out spin–orbit coupling, which in r²SCAN narrows the host's gap by 0.12 eV (6%).", "The host was relaxed with its symmetry kept. On a coarser k-mesh that both codes took, VASP's gap with the supercell's PAW files differs from our DFT code's in HSE06 by −0.017 eV (−0.7%), and in DD-RSH-CAM by −0.040 eV (−1.2%).", "DD-RSH-CAM's share of exact exchange comes from the electronic permittivity in r²SCAN, and wasn't made self-consistent. Fitted to the screening in the random-phase approximation on r²SCAN's bands, its inverse range is 1.21 Å⁻¹.", "The search can still miss a lower structure. In 91 settled defects of a random sample, twelve further random starting structures at each charge that they held lowered the least energy at some Fermi level by over 0.1 eV in 11, in r²SCAN's first supercell. The median of those falls was 0.4 eV (17% of the gap), and the largest 1.9 eV. Counting unstable charges too, 27 of 424 states fell by over 0.1 eV. This record's values include no such further random structures.", "To scale any error here, 0.1 eV is 3.8% of this crystal's gap in HSE06. The tests and other runs of ours that the methods' notes cite mostly used earlier builds of the programs."], "on r²SCAN": ["Aligned by the mean electrostatic potential, HSE06's valence-band top lies 0.35 eV below r²SCAN's, and its conduction-band bottom 0.17 eV above r²SCAN's, whose gap is 2.13 eV with the supercell's settings. Unless it is said below, a deep level stays put while those edges move, so its depth changes by that edge's shift.", "With r²SCAN, VASP also relaxed the states that are stable or nearly so in a larger supercell, of 96 atoms whose images lie 14.1 Å apart, and corrected them likewise. That changed their energies by −0.02 eV at +1, −0.05 eV at 0 and −0.04 eV at −1. The results include those changes, while the structures are the first cell's. Any other charge takes the change of the nearest one that was repeated. Counting from the valence-band top, the first cell alone gave (+1/−1) at 2.22 eV.", "The level (+1/−1) takes more than one electron at once (negative U), and there the charge 0 lies 0.32 eV higher with its electron self-trapped (and its self-interaction taken out).", "At a charge of +1, it has 1 Mg at 1.88 Å and 1 Zn at 2.06 Å, where Se had 3 Zn at 2.46 Å and 1 Mg at 2.55 Å (of which 2 Zn are now 3.48 Å away), and lies 0.7 Å off the site. At a charge of −1, it has 1 Mg at 1.86 Å and 1 Zn at 2.00 Å, where Se had 3 Zn at 2.46 Å and 1 Mg at 2.55 Å (of which 2 Zn are now 3.00 to 3.08 Å away), and lies 1.3 Å off the site, and 2 Zn atoms have moved 0.8 Å towards the defect's site.", "These energies put the crystal 14 meV per atom above its competing phases of other formulas, which is within the functional's error, so it is taken as level with them, which narrows the chemical potentials' range or fixes them.", "These further numbers aren't settled. The distortion that traps the electron costs 1.21 eV, so that its light would peak at 1.32 eV.", "With the Fermi level at the valence-band top, the formation energy is 2.81 eV at a charge of 0. By these runs that charge is never stable.", "F₂ is taken as no richer than at 1000 K and 1 bar, and all else is at 0 K.", "HSE06 often makes so wide a gap too narrow, by a few tenths of an eV or, in the widest, by over 2 eV, so levels may lie further from one edge or both than is given, and one just inside the true gap may be missed. The edges' error also passes into the formation energies of charged states, and of those with a shallow or localised carrier.", "The chemical potentials rest on energies at 0 K in r²SCAN, by our DFT code, of the elements, the host and any competing phases, each relaxed within its symmetry and searched for lower magnetic states in small cells. Those phases were picked from lists of known and predicted crystals by earlier calculations and learned potentials' estimates, so one may have been missed. Unmeasured cells that seem to be only the host with a little of the guest weren't counted."], "on HSE06": ["Our DFT code then relaxed the perfect cell and four of the defect's structures in HSE06, on the same lattice. The perfect cell's atoms moved by up to 0.01 Å, which gained 0.00 eV, and the defect's structures were given the same moves beforehand. The valence-band top and the gap of 2.64 eV are HSE06's by our DFT code for the crystal's own cell, whose atoms were relaxed likewise, but on a k-mesh and with its symmetry kept. That hardly changed the gap.", "At each structure's end our DFT code searched for a lower electronic state, with the net spin free. The atoms were held in that search, so it can miss a state that is lower only once they have moved. For the states that count it found none more than 0.03 eV lower.", "With r²SCAN, VASP also relaxed the states that are stable or nearly so in a larger supercell, of 96 atoms whose images lie 14.1 Å apart, and corrected them likewise. That changed their energies by −0.02 eV at +1, −0.05 eV at 0 and −0.04 eV at −1. HSE06 wasn't run in that cell, and its energies at those charges are given the same changes. Any other charge takes the change of the nearest one that was repeated.", "As the Fermi level rises through the gap, the defect's charge goes from +1 to −1. (+1/−1) lies 2.31 eV above the valence-band top and 0.33 eV below the conduction-band bottom. It takes more than one electron at once (negative U), and there the charge 0 lies 0.30 eV higher by a hydrogen-like estimate.", "Counting from the valence-band top, the study from r²SCAN's energies, in the same gap, has (+1/−1) at 2.21 eV.", "At a charge of +1, it has 1 Mg at 1.88 Å and 1 Zn at 2.06 Å, where Se had 3 Zn at 2.47 Å and 1 Mg at 2.54 Å (of which 2 Zn are now 3.48 Å away), and lies 0.7 Å off the site. At a charge of −1, it has 1 Mg at 1.86 Å and 1 Zn at 1.99 Å, where Se had 3 Zn at 2.47 Å and 1 Mg at 2.54 Å (of which 2 Zn are now 3.01 to 3.08 Å away), and lies 1.3 Å off the site, and 2 Zn atoms have moved 0.8 Å towards the defect's site.", "The defect's own relaxation in HSE06 gained 0.01 eV at +1, 0.01 eV at 0 and 0.01 eV at −1.", "HSE06 often makes so wide a gap too narrow, by a few tenths of an eV or, in the widest, by over 2 eV, so levels may lie further from one edge or both than is given, and one just inside the true gap may be missed."], "on DD-RSH-CAM": ["Our DFT code then relaxed the perfect cell and four of the defect's structures in DD-RSH-CAM, on the same lattice. The perfect cell's atoms moved by up to 0.02 Å, which gained 0.03 eV, and the defect's structures were given the same moves beforehand. The valence-band top and the gap of 3.37 eV are DD-RSH-CAM's by our DFT code for the crystal's own cell, whose atoms were relaxed likewise, but on a k-mesh and with its symmetry kept. That widened the gap by 0.01 eV. DD-RSH-CAM's share of exact exchange falls from 100% at short range to 17% at long range, which is the inverse of the crystal's electronic permittivity, and is half way between at 0.4 Å.", "At each structure's end our DFT code searched for a lower electronic state, with the net spin free. The atoms were held in that search, so it can miss a state that is lower only once they have moved. For the states that count it found none more than 0.03 eV lower.", "With r²SCAN, VASP also relaxed the states that are stable or nearly so in a larger supercell, of 96 atoms whose images lie 14.1 Å apart, and corrected them likewise. That changed their energies by −0.02 eV at +1, −0.05 eV at 0 and −0.04 eV at −1. DD-RSH-CAM wasn't run in that cell, and its energies at those charges are given the same changes. Any other charge takes the change of the nearest one that was repeated.", "As the Fermi level rises through the gap, the defect's charge goes from +1 to −1. (+1/−1) lies 2.68 eV above the valence-band top and 0.69 eV below the conduction-band bottom. It takes more than one electron at once (negative U), and there the charge 0 lies 0.46 eV higher.", "Counting from the valence-band top, the study from r²SCAN's energies, in HSE06's gap of 2.6 eV, has (+1/−1) at 2.21 eV. That puts (+1/−1) 0.43 eV below HSE06's conduction-band bottom.", "At a charge of +1, it has 1 Mg at 1.86 Å and 1 Zn at 2.05 Å, where Se had 3 Zn at 2.47 Å and 1 Mg at 2.53 Å (of which 2 Zn are now 3.45 Å away), and lies 0.7 Å off the site. At a charge of −1, it has 1 Mg at 1.83 Å and 1 Zn at 1.95 Å, where Se had 3 Zn at 2.47 Å and 1 Mg at 2.53 Å (of which 2 Zn are now 3.00 to 3.07 Å away), and lies 1.3 Å off the site, and 2 Zn atoms have moved 0.7 to 0.8 Å towards the defect's site.", "The defect's own relaxation in DD-RSH-CAM gained 0.02 eV at +1, 0.03 eV at 0 and 0.05 eV at −1.", "The following capture's numbers are only for information, and aren't settled, since one of its two states isn't counted as stable. At a charge of −1 the defect can capture a hole from the valence-band top, which frees 2.22 eV. The atoms then move, by 12.1 amu^½ Å in mass-weighted distance, and give 0.79 eV to phonons, so the emission peaks at 1.44 eV. Of that relaxation, 0.10 eV is the correction for the cell's size, mostly for the ions' polarisation beyond it. The motion and its forces are only those within the cell. By the forces that set off that motion, the phonons' mean energy is 23 meV, and so the Huang–Rhys factor is 34. That makes the band 0.32 eV wide at half its height in the cold, and 0.49 eV at 300 K. The two states' parabolas cross 0.65 eV up, which is the classical barrier to capture without light. Any error in DD-RSH-CAM's gap passes into these energies. This capture is at the level (0/−1), 2.22 eV above the valence-band top and 1.15 eV below the conduction-band bottom. That isn't among the levels above, since the state at a charge of 0 misses being stable by 0.46 eV where it comes nearest. In that state, with one unpaired electron and 41% of the atoms' spin on one Zn, it has 1 Mg at 1.87 Å and 1 Zn at 2.00 Å, where Se had 3 Zn at 2.47 Å and 1 Mg at 2.53 Å (of which 2 Zn are now 3.12 to 3.19 Å away), and lies 1.0 Å off the site."]}, "run_times": ["HSE06 single point, with a search for lower states, in our DFT code (48 atoms): 415 s on 8 vCPUs (Intel Xeon).", "HSE06 relaxation, with a search for lower states, in our DFT code, 5 runs (48 atoms): 206 to 576 s each on 8 vCPUs (AMD EPYC, Intel Xeon).", "HSE06 band edges of the host in our DFT code, 2 runs (8 atoms): 32 to 34 s each on 16 vCPUs (Intel Xeon).", "HSE06 relaxation of the host's own cell in our DFT code (8 atoms): 14 s on 8 vCPUs (AMD EPYC).", "DD-RSH-CAM single point, with a search for lower states, in our DFT code, 2 runs (48 atoms): 367 to 1,344 s each on 8 vCPUs (AMD EPYC, Intel Xeon).", "DD-RSH-CAM relaxation, with a search for lower states, in our DFT code, 6 runs (48 atoms): 339 to 2,114 s each on 8 vCPUs (AMD EPYC, Intel Xeon).", "DD-RSH-CAM band edges of the host in our DFT code, 2 runs (8 atoms): 69 to 72 s each on 16 vCPUs (Intel Xeon).", "DD-RSH-CAM relaxation of the host's own cell in our DFT code (8 atoms): 32 s on 8 vCPUs (Intel Xeon).", "HSE06 single point of a reference in our DFT code, 2 runs (2 to 3 atoms): 5 to 26 s each on 8 vCPUs (AMD EPYC).", "r²SCAN single point, with a search for lower states, in our DFT code, 3 runs (48 atoms): 70 to 188 s each on 8 vCPUs (Intel Xeon).", "r²SCAN single point of a reference in our DFT code, 2 runs (2 to 3 atoms): 5 to 14 s each on 8 vCPUs (AMD EPYC, Intel Xeon).", "G₀W₀ of the host in our DFT code (8 atoms): 9 s on 16 vCPUs (AMD EPYC).", "G₀W₀ of a doped supercell in our DFT code, 2 runs (48 atoms): 162 to 184 s each on 16 vCPUs (Intel Xeon)."]}